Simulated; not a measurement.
{"formula": "Tl4CaPu3O12", "space_group": "Im-3m", "property": "band gap", "method": {"name": "HSE06, without phonons or spin–orbit coupling", "program": "dft", "known_error": "We have no test on such magnets, and in our tests on four magnetic dioxides of actinides HSE06 missed the measured gap by 0.3 eV on average."}, "notes": ["Whether the gap is direct is left open, since the calculated cell is nearly 4 copies of a smaller one, whose bands it folds together.", "Spin–orbit coupling, which is left out, may narrow this gap.", "In our tests on 202 insulators with thallium, it took 0.15 eV off the gap in the median, and up to 1.0.", "HSE06 with spin–orbit coupling isn't set up here for magnets.", "The remaining notes are on the crystal's structure and ground state.", "A partly filled 5f shell has several states in r²SCAN, and a calculation can end in one that is up to 0.1 eV per atom above the lowest, with another gap and another ranking of the magnetic orders.", "r²SCAN puts the filled 5f levels of plutonium too high and the empty ones too low, so the real gap may be much wider than r²SCAN's, as it was by 1.5 to 2 eV in our tests of three dioxides.", "The ground state's two gaps alone don't show whether spin–orbit coupling has inverted the bands.", "r²SCAN can choose the wrong magnetic order, or give one to a crystal that really has none."], "caution": "The crystal's structure or ground state is in some doubt; see the notes after the results.", "values": {"band_gap_eV": 1.97, "gap_type": null, "least_direct_gap_eV": null, "band_gap_with_spin_orbit_eV": null}, "structure": {"cell": {"a": 8.597}, "sites": [["Tl", "8c", 0.25, 0.25, 0.25], ["Ca", "2a", 0, 0, 0], ["Pu", "6b", 0, 0.5, 0.5], ["O", "12d", 0.25, 0, 0.5], ["O", "12e", 0.2772, 0, 0]], "relaxed_in": "r²SCAN", "starting_structure": "a calculated one from the Alexandria database"}, "ground_state": {"method": "r²SCAN", "program": "dft", "energy_above_hull_meV_per_atom": 69, "band_gap_eV": 0.42, "band_gap_with_spin_orbit_eV": 0.2, "magnetic_order": "ferromagnetic"}, "notes_on_the_results": {"notes": ["The remaining notes are on the crystal's structure and ground state.", "The ground state's moments on plutonium are the spins alone, without the orbital moments that spin–orbit coupling brings. The real moments on plutonium, and their order, may be quite different, or they may vanish."]}, "run_times": {"this_property": ["HSE06 single point with band energies, 2 runs (20 atoms, 3×3×3 k-mesh, bands at 4 k-points, spin-polarised): 2.3 to 2.8 min each on 16 vCPUs (Intel Xeon).", "PBEsol+U single point, 2 runs (20 atoms, 2×2×2 k-mesh, spin-polarised): 6 to 9 s each on 4 vCPUs (AMD EPYC).", "PBEsol+U search for the lowest filling of the orbitals (20 atoms, 2×2×2 k-mesh, spin-polarised, light settings): 2.9 min on 4 vCPUs (Intel Xeon).", "Together these used 95 vCPU-minutes."]}}